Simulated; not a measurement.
{"formula": "Zr2IrPt", "space_group": "Amm2", "property": "relaxed structure and formation energy", "method": {"name": "r²SCAN", "program": "dft", "known_error": "On alloys and other crystals with few anions or none in our tests, it missed measured formation enthalpies by 0.05 eV per atom and volumes by 1.5% on average. Its competing phases and elements may have used any of our builds. Put on one zero, their energies agreed within 0.13 meV per atom in nine of ten, but about one magnetic run in fifty ended in another state."}, "notes": ["A learned potential took the relaxation's first steps, and DFT finished it. No distortion of lower symmetry was looked for, except any that an order of spins or orbitals brings, so the crystal may be unstable against one.", "The values with spin–orbit coupling rest on a further run, with no atom moved. All the others leave it out.", "The hull is built from a list of measured and predicted phases of these elements, in the same method. Most of those were relaxed by a learned potential and then loosely by DFT, which in a few left the potential's cell as it was.", "In our tests the cohesive energies of 22 transition metals missed by 0.4 eV per atom on average, and a compound carries its elements' errors in proportion.", "The states at the Fermi level are averaged over about 0.1 eV.", "A label such as Zr1 counts that element's sites, in the structure's order.", "The formation energy is relative to ω-Zr (lower in r²SCAN than its usual form), fcc Ir and fcc Pt."], "structure": {"cell": {"a": 4.315, "b": 3.372, "c": 10.308}, "sites": [["Zr", "2a", 0, 0, 0], ["Zr", "2b", 0.5, 0, 0.2847], ["Ir", "2a", 0, 0, 0.7381], ["Pt", "2b", 0.5, 0, 0.5532]], "relaxed_in": "r²SCAN", "before_relaxation": {"source": "a calculated one from the Alexandria database", "space_group": "Amm2", "cell": {"a": 4.333, "b": 3.402, "c": 10.347}, "sites": [["Zr", "2a", 0, 0, 0], ["Zr", "2b", 0.5, 0, 0.2864], ["Ir", "2a", 0, 0, 0.7386], ["Pt", "2b", 0.5, 0, 0.5545]]}}, "values": {"formation_energy_eV_per_atom": -1.079, "energy_above_hull_meV_per_atom": 11, "cohesive_energy_eV_per_atom": 7.12, "band_gap_eV": 0.0, "states_at_fermi_level_per_eV_per_atom": 0.74, "unenhanced_sommerfeld_coefficient_mJ_per_K2_per_mol_of_atoms": 1.73, "density_g_per_cm3": 12.62, "volume_Å3_per_atom": 18.75, "magnetic_order": "none", "formation_energy_with_spin_orbit_eV_per_atom": -1.07, "band_gap_with_spin_orbit_eV": 0.0, "states_at_fermi_level_with_spin_orbit_per_eV_per_atom": 0.71, "dimensions_of_bonding": 3, "is_polar": true, "nearest_neighbours_Å": {"Zr–Ir": 2.7, "Zr–Pt": 2.77}, "neighbours": {"Zr1": "3 Ir (1 at 2.70 and 2 at 2.98 Å), 4 Pt at 2.79 Å and 6 Zr (2 at 3.37 and 4 at 3.52 Å)", "Zr2": "3 Pt (1 at 2.77 and 2 at 2.92 Å), 4 Ir at 2.78 Å and 6 Zr (2 at 3.37 and 4 at 3.52 Å)", "Ir": "7 Zr (1 at 2.70, 4 at 2.78 and 2 at 2.98 Å) and 2 Pt at 2.88 Å", "Pt": "7 Zr (1 at 2.77, 4 at 2.79 and 2 at 2.92 Å) and 2 Ir at 2.88 Å"}, "shortest_distances_of_other_pairs_Å": {"Ir–Ir": 3.37, "Pt–Pt": 3.37}, "lowest_mixture_of_other_formulas": [{"formula": "ZrPt", "space_group": "Cmcm", "share_of_atoms": 0.5, "formation_energy_eV_per_atom": -1.207, "structure_is_from": "the Materials Project"}, {"formula": "ZrIr", "space_group": "Cmcm", "share_of_atoms": 0.5, "formation_energy_eV_per_atom": -0.972, "structure_is_from": "the Materials Project"}], "energy_above_that_mixture_meV_per_atom": 11}, "notes_on_the_results": {"notes": ["Another structure of this formula, one built by analogy with a form of IrPtSi₂, in space group Pmc2_1, lies 2 meV per atom below the crystal, which counts as a tie, and has nearly the same volume.", "No lower state came from starting with parallel or opposed spins."]}, "run_times": {"relaxation_and_ground_state": ["The learned potential PET-MAD, first guess at the structure, which DFT may not use (4 atoms): 11 s on 4 vCPUs (AMD EPYC).", "r²SCAN single point, 11 runs: from 10 s (4 atoms, 432 k-points, light settings) to 72 s (8 atoms, 240 k-points, spin-polarised, light settings) on 4 vCPUs (Intel Xeon), summing to 5.2 min.", "r²SCAN relaxation (4 atoms, 480 k-points, 6 steps): 28 s on 4 vCPUs (Intel Xeon).", "r²SCAN relaxation (4 atoms, 3,000 k-points, 7 steps): 27 s on 16 vCPUs (AMD EPYC).", "r²SCAN single point with band energies (4 atoms, 576 k-points, bands at 490 k-points): 46 s on 4 vCPUs (Intel Xeon).", "r²SCAN single point with density of states (4 atoms, 1,944 k-points): 42 s on 4 vCPUs (Intel Xeon).", "r²SCAN+SOC single point with density of states (4 atoms, 1,944 k-points): 26 s on 16 vCPUs (AMD EPYC).", "Together these used 43 vCPU-minutes."]}}